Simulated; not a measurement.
{"formula": "Cu2ZnSiS4", "space_group": "I-42m", "property": "point defect", "of": {"defect": "Al on Zn's site"}, "method": {"name": "r²SCAN supercell at one k-point, searched from several starting structures in PBEsol, corrected for its size, and set against HSE06's band edges", "program": "VASP 6.6.1, with our DFT code for the band edges and the permittivity, and pydefect 0.10.1 for the correction"}, "notes": ["Charges from +1 to −1 were calculated, in a supercell of 48 atoms whose images lie 9.8 Å apart. There, at one mean-value k-point, away from Γ, VASP relaxed twelve defect structures with PBEsol, and then, with r²SCAN, the best at each charge that the defect held. A relaxation stops, often at its first step in the second functional, once it is predicted to gain under 4 meV more in the first or 8 meV in the second, and that gain is counted. One that runs out of steps may have up to 50 meV left. The size correction (after Kumagai and Oba) uses a static permittivity of 8.4 to 9.4 by axis.", "The remaining notes are on the crystal's structure and ground state.", "r²SCAN puts Cu's and Ag's filled d levels too high, so such a compound's gap is typically 0.6 to 1.1 eV too narrow, and can close."], "caution": "Some of these results are doubtful; see the notes after them.", "values": {"host_band_gap_eV": 2.54, "stable_charges": [1, 0, -1], "transition_levels": [{"charges": "+1/0", "above_valence_band_eV": 2.29, "below_conduction_band_eV": 0.25}, {"charges": "0/-1", "above_valence_band_eV": 2.42, "below_conduction_band_eV": 0.12}], "formation_energy_with_fermi_level_at_valence_band_top_eV": {"+1": -0.33, "0": 1.96, "-1": 4.38}, "formation_energy_with_fermi_level_in_mid_gap_eV": 0.94, "growth_for_these_energies": {"favours_the_defect": "most", "chemical_potentials_from_elements_at_0_K_eV": {"Al": -1.86, "Zn": -1.06}, "in_equilibrium_with": ["solid Cu₄Si from our own calculations", "solid SiS₂ from the Materials Project", "solid Cu₅Si₂S₇ (structure by analogy)", "solid CuAlS₂ from the Materials Project"]}, "unpaired_electrons": {"+1": 0, "0": 1, "-1": 0}, "capture_of_a_carrier": {"charge_before": 0, "captures": "hole", "zero_phonon_line_eV": 2.29, "relaxation_energy_eV": 0.25, "mean_phonon_energy_meV": 41, "huang_rhys_factor": 6.1, "classical_barrier_to_nonradiative_capture_eV": 4.14, "emission_peak_if_radiative_eV": 2.04, "emission_width_at_300_K_eV": 0.29}}, "structure": {"cell": {"a": 5.225, "c": 10.486}, "sites": [["Cu", "4d", 0, 0.5, 0.25], ["Zn", "2a", 0, 0, 0], ["Si", "2b", 0, 0, 0.5], ["S", "8i", 0.2333, 0.2333, 0.3772]], "relaxed_in": "r²SCAN", "starting_structure": "a calculated one from the Alexandria database"}, "ground_state": {"method": "r²SCAN", "program": "our DFT code", "energy_above_hull_meV_per_atom": 0, "magnetic_order": "none"}, "notes_on_the_results": {"notes": ["Aligned by the mean electrostatic potential, HSE06's valence-band top lies 0.73 eV below r²SCAN's, and its conduction-band bottom 0.15 eV above r²SCAN's, whose gap is 1.67 eV with the supercell's settings. Unless it is said below, a deep level stays put while those edges move, so its depth changes by that edge's shift.", "At a charge of +1, it has 4 S at 2.30 Å, where Zn had 4 S at 2.35 Å. At a charge of 0, with one unpaired electron and 62% of the atoms' spin on two Si, one Al and one Zn, it has 4 S at 2.25 to 2.34 Å, where Zn had 4 S at 2.35 Å. At a charge of −1, it has 3 S at 2.27 to 2.37 Å and 1 Si at 2.42 Å, where Zn had 4 S at 2.35 Å (of which 1 S is now 2.88 Å away), and lies 0.8 Å off the site.", "At a charge of 0 the defect can capture a hole from the valence-band top, which frees 2.29 eV. The atoms then move, by 1.6 amu^½ Å in mass-weighted distance, and give 0.25 eV to phonons, so the emission peaks at 2.04 eV. Of that relaxation, 0.06 eV is the correction for the cell's size, mostly for the ions' polarisation beyond it. The motion and its forces are only those within the cell. By the forces that set off that motion, the phonons' mean energy is 41 meV, and so the Huang–Rhys factor is 6.1. That makes the band 0.24 eV wide at half its height in the cold, and 0.29 eV at 300 K. The two states' parabolas cross 4.1 eV up, which is the classical barrier to capture without light. Any error in HSE06's gap passes into these energies. Stiff modes rule the phonons' mean energy, so the Huang–Rhys factor is a lower bound. In our tests in GaN, this method's emission peaks were 0.15 to 0.9 eV too low.", "These further numbers aren't settled. At a charge of 0 the search for a trapped electron found one that is bound by 0.36 eV, but only 15% of it lies on its leading atom. The distortion that traps the electron costs 0.22 eV, so that its light would peak at 1.97 eV.", "With the Fermi level less than 0.33 eV above the valence-band top its energy is below zero, so it would form until it had pushed the Fermi level back.", "The level (0/−1) lies inside r²SCAN's own conduction band, and would leave the gap if it moved with that edge to HSE06's. The charge 0 is stable by only 0.07 eV, which is within this method's error, so it may not be stable at all. Only the nearest neighbours are listed, so longer bonds may be left out. HSE06 often makes so wide a gap too narrow, by a few tenths of an eV or, in the widest, by over 2 eV, so levels may lie further from one edge or both than is given, and one just inside the true gap may be missed. The edges' error also passes into the formation energies of charged states, and of those with a shallow or localised carrier.", "Another form of this crystal is 4 meV per atom lower, so this one may be unstable to a distortion that this supercell can't hold."], "on_the_method": {"known_error": "Twenty donors' levels were 0.15 eV from measured ones on average, but the seven deeper than 0.1 eV were 0.4 off and the worst 1.4; formation energies were 0.5 eV off for Schottky and Frenkel pairs, nearly all in halides, and a like calculation of neutral oxygen vacancies was 0.8 eV off."}}, "run_times": {"this_property": ["Our DFT code, r²SCAN single point (8 atoms, 75 k-points): 6 s on 4 vCPUs (AMD EPYC).", "Our DFT code, HSE06 single point with band energies (8 atoms, 75 k-points, bands at 3 k-points): 46 s on 16 vCPUs (AMD EPYC).", "Our DFT code, r²SCAN single point with band energies (8 atoms, 147 k-points, bands at 4 k-points): 6 s on 4 vCPUs (AMD EPYC).", "Our DFT code, r²SCAN DFPT Γ-point phonons, permittivity and Born charges with their ground state (8 atoms, 5×5×5 k-mesh, further k-points of its own for the field's response): 24 s on 16 vCPUs (AMD EPYC).", "pydefect, finite-size charge corrections, 19 runs: 2 to 3 s each on 4 vCPUs, summing to 40 s.", "Its runs, timed or not, include those on the perfect crystal, and any on an element, but not those behind its hull of competing phases."]}}